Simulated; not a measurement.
{"formula": "C18H16Cl2N2O2", "space_group": "P-1", "property": "spin–orbit splittings at the band edges", "method": {"name": "r²SCAN with spin–orbit coupling", "program": "dft", "known_error": "In our tests on 11 semiconductors with no atom heavier than tellurium, r²SCAN's split-off energies were typically 5% under the measured ones (in Carrier and Wei, arXiv:cond-mat/0403409), while its gaps are usually too narrow, and its spin splittings have had only one test against measurement (Sakano et al., arXiv:1205.3005)."}, "notes": ["The bands, and so the gap, were made self-consistent with spin–orbit coupling, with no atom moved.", "The crystal has an inversion, which with time reversal keeps every level twofold, so no band's spins are split.", "Coordinates of k are in the reciprocal axes of the conventional cell.", "The remaining notes are on the crystal's structure and ground state.", "In a crystal of molecules, the gap in r²SCAN+rVV10 was typically 35 to 45% narrower than by G₀W₀ in our tests."], "structure": {"cell": {"a": 5.179, "b": 8.611, "c": 17.731, "alpha": 91.66, "beta": 89.84, "gamma": 92.64}, "sites": [["C", "2i", -0.0069, 0.0059, 0.4388], ["C", "2i", -0.0023, 0.2257, 0.2337], ["C", "2i", 0.0293, 0.8747, 0.829], ["C", "2i", 0.0337, 0.2657, 0.9734], ["C", "2i", 0.0695, 0.7331, 0.4946], ["C", "2i", 0.0926, 0.0957, 0.9672], ["C", "2i", 0.1077, 0.1992, 0.6627], ["C", "2i", 0.1371, 0.9043, 0.4951], ["C", "2i", 0.1423, 0.0183, 0.0457], ["C", "2i", 0.1587, 0.1232, 0.1147], ["C", "2i", 0.1749, 0.0649, 0.6228], ["C", "2i", 0.2157, 0.3246, 0.2403], ["C", "2i", 0.2531, 0.2576, 0.7236], ["C", "2i", 0.3754, 0.2256, 0.1226], ["C", "2i", 0.3918, 0.9889, 0.6461], ["C", "2i", 0.4049, 0.3266, 0.1846], ["C", "2i", 0.4679, 0.1794, 0.7452], ["C", "2i", 0.461, 0.9552, 0.2927], ["H", "2i", 0.0618, 0.7402, 0.353], ["H", "2i", 0.1485, 0.7746, 0.7226], ["H", "2i", 0.1379, 0.0849, 0.4133], ["H", "2i", 0.1996, 0.9524, 0.8322], ["H", "2i", 0.1981, 0.3618, 0.754], ["H", "2i", 0.2124, 0.4824, 0.9754], ["H", "2i", 0.2537, 0.0804, 0.9283], ["H", "2i", 0.2293, 0.5204, 0.491], ["H", "2i", 0.319, 0.954, 0.0408], ["H", "2i", 0.3461, 0.925, 0.4919], ["H", "2i", 0.2945, 0.0153, 0.2743], ["H", "2i", 0.4122, 0.3294, 0.9533], ["H", "2i", 0.4451, 0.8819, 0.6172], ["H", "2i", 0.4512, 0.6811, 0.4862], ["H", "2i", 0.4257, 0.5956, 0.81], ["H", "2i", 0.4743, 0.7736, 0.9202], ["O", "2i", 0.1599, 0.3144, 0.4994], ["O", "2i", 0.186, 0.6921, 0.0095], ["N", "2i", 0.2323, 0.3669, 0.9626], ["N", "2i", 0.2656, 0.6384, 0.4882], ["Cl", "2i", 0.2572, 0.4423, 0.3211], ["Cl", "2i", 0.35, 0.7502, 0.1778]], "relaxed_in": "r²SCAN+rVV10", "starting_structure": "a measured one from the Crystallography Open Database"}, "values": {"r²SCAN_gap_without_the_coupling_eV": 4.06, "r²SCAN_gap_with_the_coupling_eV": 4.06, "valence_top_at": "zone-boundary point k = (0.5, −0.5, 0)", "conduction_bottom_at": "Γ", "valence_spin_splitting_meV": 0, "valence_spin_splitting_coefficient_α_eV_Å": 0, "conduction_spin_splitting_meV": 0, "conduction_spin_splitting_coefficient_α_eV_Å": 0}, "ground_state": {"method": "r²SCAN+rVV10", "program": "dft", "energy_above_hull_meV_per_atom": 241, "magnetic_order": "none"}, "notes_on_the_results": {"notes": ["Without the coupling, the conduction edge at Γ has three levels within 129 meV. With it, the second pair of levels there lies 43 meV higher than the first, and the third 129 meV higher. The closest fit to one threefold level has a split-off energy of 1.0 meV. That doesn't count as a value, since unrelated levels can fit so small an energy by chance.", "Without the coupling, the valence edge isn't a threefold level that lies clear of the other bands, so it gets no split-off energy.", "The remaining notes are on the crystal's structure and ground state.", "Its volume ends 6% smaller than in the measured structure from which it began. The calculation leaves out thermal and zero-point expansion."]}, "run_times": {"this_property": ["r²SCAN single point, 2 runs (80 atoms): 10 s (12 k-points) and 38 s (56 k-points) on 16 vCPUs (Intel Xeon).", "r²SCAN single point with band energies, 2 runs (80 atoms, 12 k-points): 28 s (bands at 36 k-points) and 42 s (bands at 59 k-points) on 16 vCPUs (Intel Xeon).", "r²SCAN+SOC single point with band energies (80 atoms, 12 k-points, with a search for the band edges over many further k-points): 39 s on 16 vCPUs (Intel Xeon).", "Together these used 42 vCPU-minutes."]}}